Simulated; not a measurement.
{"formula": "Zr4Sb2AsP", "space_group": "P-3m1", "property": "Mössbauer parameters", "of": {"nucleus": "121Sb"}, "method": {"name": "r²SCAN", "program": "dft", "known_error": "In our tests its isomer shifts missed 16 measured ones by 0.5 mm/s on average, and its quadrupole couplings missed 83 measured ones of various elements, three of them Sb's, by 10% in the median."}, "notes": ["The parameters are for atoms at rest. Velocities are for the γ ray of 37.13 keV. The coupling is eQVzz, for the ground level's tabulated quadrupole moment Q of −543 mb (Stone, IAEA, INDC(NDS)-0833, 2021).", "The isomer shift is against InSb, from the density at the nucleus by a straight line that is fitted to the measured shifts of 16 sites. In our tests that line put InSb itself at +0.47 mm/s, and not at zero. How well it ranks similar crystals hasn't been tested.", "Spin–orbit coupling is left out, which can move the gradients at and beside Sb. In our tests it moved some heavy elements' by next to nothing, and Bi's in Bi₂Se₃ by over half."], "structure": {"cell": {"a": 3.886, "c": 13.368}, "sites": [["Zr", "2d", "1/3", "2/3", 0.1097], ["Zr", "2d", "1/3", "2/3", 0.3992], ["Sb", "2d", "1/3", "2/3", 0.7468], ["As", "1a", 0, 0, 0], ["P", "1b", 0, 0, 0.5]], "relaxed_in": "r²SCAN", "starting_structure": "a calculated one from the Open Quantum Materials Database"}, "values": {"sites": {"Sb": {"isomer_shift_mm_per_s": 1.36, "quadrupole_coupling_mm_per_s": 1.91, "Vzz_1e21_V_per_m2": -4.35, "asymmetry": 0, "Vzz_axis": "along c"}}}, "ground_state": {"method": "r²SCAN", "program": "dft", "energy_above_hull_meV_per_atom": 2, "magnetic_order": "none"}, "notes_on_the_results": {"notes": ["By Löwdin's projections, Sb's valence shell holds 1.55 s and 3.75 p electrons, of which the p orbital along the axis of Vzz holds 1.29 electrons, and the two across it 1.23 each on average. These counts move charge from anions to cations, so they compare only between sites with like neighbours, and to about 0.03 electron. In our tests an imbalance of under 0.2 electron followed the gradient poorly. In a few test crystals an s electron was worth about −19 mm/s of shift, and a p electron +1."]}, "run_times": {"this_property": ["r²SCAN single point with electric field gradients, 2 runs (8 atoms): 10 s (1,280 k-points) and 18 s (2,592 k-points) on 16 vCPUs (AMD EPYC).", "r²SCAN single point (8 atoms, 676 k-points): 23 s on 4 vCPUs (AMD EPYC).", "Together these used 9.0 vCPU-minutes."]}}